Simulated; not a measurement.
{"formula": "PbBiS2Br", "space_group": "P2_1/m", "property": "relaxed structure and formation energy", "method": {"name": "r²SCAN+rVV10", "program": "dft", "known_error": "On layered crystals in our tests, it missed measured formation enthalpies by 0.08 eV per atom and volumes by 1.9% on average. Its competing phases and elements may have used any of our builds. Put on one zero, their energies agreed within 0.13 meV per atom in nine of ten, but about one magnetic run in fifty ended in another state."}, "notes": ["A learned potential took the relaxation's first steps, and DFT finished it. No distortion of lower symmetry was looked for, except any that an order of spins or orbitals brings, so the crystal may be unstable against one.", "The values with spin–orbit coupling rest on a further run, with no atom moved. All the others leave it out. In our tests on four compounds of Pb, formation energies lay 0.12 eV per atom below measured enthalpies on average without the coupling, and 0.03 below with it.", "The hull is built from a list of measured and predicted phases of these elements, in the same method. Most of those were relaxed by a learned potential and then loosely by DFT, which in a few left the potential's cell as it was.", "Without spin–orbit coupling, which lowers free atoms of Tl, Pb, Bi and Po, the cohesive energy is too high.", "A label such as S1 counts that element's sites, in the structure's order.", "Our list of phases has no other structure of this formula, so none was compared.", "Without spin–orbit coupling, the gap in r²SCAN+rVV10 of a compound of Pb, Bi or Po can be far wider than the real one, as it is in PbTe and Bi₂Te₃.", "With spin–orbit coupling a gap in r²SCAN+rVV10 is usually too narrow, so it needn't be nearer the real one than the gap without."], "structure": {"cell": {"a": 6.856, "b": 5.34, "c": 8.608, "beta": 107.45}, "sites": [["Pb", "2e", 0.2114, 0.25, 0.4373], ["Bi", "2e", 0.1913, 0.25, 0.9213], ["S", "2e", 0.9359, 0.25, 0.092], ["S", "2e", 0.9346, 0.25, 0.6357], ["Br", "2e", 0.5545, 0.25, 0.2682]], "relaxed_in": "r²SCAN+rVV10", "before_relaxation": {"source": "a calculated one from the Alexandria database", "space_group": "P2_1/m", "cell": {"a": 7.184, "b": 5.424, "c": 8.626, "beta": 107.22}, "sites": [["Pb", "2e", 0.2033, 0.25, 0.4274], ["Bi", "2e", 0.1838, 0.25, 0.9219], ["S", "2e", 0.9343, 0.25, 0.092], ["S", "2e", 0.943, 0.25, 0.6314], ["Br", "2e", 0.542, 0.25, 0.2604]]}}, "values": {"formation_energy_eV_per_atom": -0.605, "energy_above_hull_meV_per_atom": 75, "cohesive_energy_eV_per_atom": 3.26, "band_gap_eV": 1.43, "gap_is_direct": false, "least_direct_gap_eV": 1.51, "density_g_per_cm3": 6.19, "volume_Å3_per_atom": 30.07, "magnetic_order": "none", "formation_energy_with_spin_orbit_eV_per_atom": -0.499, "band_gap_with_spin_orbit_eV": 1.24, "least_direct_gap_with_spin_orbit_eV": 1.31, "dimensions_of_bonding": 2, "is_polar": false, "nearest_neighbours_Å": {"Bi–S": 2.56, "Pb–S": 2.85, "Pb–Br": 3.12}, "neighbours": {"Pb": "4 S (2 at 2.85, 1 at 2.91 and 1 at 3.01 Å) and 3 Br (1 at 3.12 and 2 at 3.70 Å) [1 more Br at 4.30 Å]", "Bi": "4 S (1 at 2.56, 1 at 2.60 and 2 at 2.80 Å) and 1 Br at 3.26 Å [2 more Br at 3.81 Å]", "S1": "3 Bi (1 at 2.60 and 2 at 2.80 Å) and 1 Pb at 3.01 Å", "S2": "1 Bi at 2.56 Å and 3 Pb (2 at 2.85 and 1 at 2.91 Å)", "Br": "3 Pb (1 at 3.12 and 2 at 3.70 Å) and 1 Bi at 3.26 Å"}, "lowest_mixture_of_other_formulas": [{"formula": "Pb3SBr4", "space_group": "P2_1/m", "share_of_atoms": 0.4, "formation_energy_eV_per_atom": -0.962, "structure_is_by_analogy": true}, {"formula": "PbBi2S4", "space_group": "Pnma", "share_of_atoms": 0.35, "formation_energy_eV_per_atom": -0.519, "structure_is_from": "the Materials Project"}, {"formula": "Bi2S3", "space_group": "Pnma", "share_of_atoms": 0.25, "formation_energy_eV_per_atom": -0.454, "structure_is_from": "the Materials Project"}], "energy_above_that_mixture_meV_per_atom": 75}, "notes_on_the_results": {"notes": ["Through its 4 S and 3 Br, Pb shares edges with 6 Pb and 3 Bi, and corners with 3 Bi. Through its 4 S and 1 Br, Bi shares edges with 3 Pb and 2 Bi, and corners with 3 Pb and 2 Bi (Bi–S–Bi 145°).", "The strongest bonds, judged by their lengths, form layers, and the shortest contact between those is S–Br at 3.39 Å.", "The formation energy is relative to fcc Pb, rhombohedral Bi, orthorhombic S₈ and solid Br₂.", "No moments survive from a start with parallel spins.", "The band gap is indirect, from the zone-boundary point k = (0, 0, 0.5) to the zone-boundary point k = (0.5, 0, 0). The least direct gap lies at the zone-boundary point k = (0.5, 0, 0). Here k is in the reciprocal axes of the conventional cell."]}, "run_times": {"relaxation_and_ground_state": ["The learned potential PET-MAD, first guess at the structure, which DFT may not use (10 atoms): 12 s on 4 vCPUs (AMD EPYC).", "r²SCAN+rVV10 single point, 2 runs (10 atoms): 6 s (24 k-points) and 10 s (36 k-points, spin-polarised) on 4 vCPUs (AMD EPYC).", "r²SCAN+rVV10 relaxation, 2 runs (10 atoms): 5 s (120 k-points, 2 steps) and 7 s (36 k-points, 10 steps) on 16 vCPUs.", "r²SCAN+rVV10 single point with band energies (10 atoms, 36 k-points, bands at 77 k-points): 8 s on 16 vCPUs (Intel Xeon).", "r²SCAN+rVV10 single point with band energies, 2 runs (10 atoms, 36 k-points): 7 s (bands at 8 k-points) and 10 s (bands at 36 k-points) on 4 vCPUs (AMD EPYC).", "r²SCAN+rVV10+SOC single point with band energies, 2 runs (10 atoms, 24 k-points): 7 s (with a search for the band edges over many further k-points) and 11 s (bands at 13 k-points) on 16 vCPUs.", "Together these used 13 vCPU-minutes."]}}